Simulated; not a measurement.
{"formula": "CaMg2In8", "space_group": "C2/m", "property": "relaxed structure and formation energy", "method": {"name": "r²SCAN", "program": "dft", "known_error": "On alloys and other crystals with few anions or none in our tests, it missed measured formation enthalpies by 0.05 eV per atom and volumes by 1.5% on average. Its competing phases and elements may have used any of our builds. Put on one zero, their energies agreed within 0.13 meV per atom in nine of ten, but about one magnetic run in fifty ended in another state."}, "notes": ["A learned potential took the relaxation's first steps, and DFT finished it. No distortion of lower symmetry was looked for, except any that an order of spins or orbitals brings, so the crystal may be unstable against one.", "The hull is built from a list of measured and predicted phases of these elements, in the same method. Most of those were relaxed by a learned potential and then loosely by DFT, which in a few left the potential's cell as it was.", "The states at the Fermi level are averaged over about 0.1 eV.", "A label such as In1 counts that element's sites, in the structure's order.", "The formation energy is relative to fcc Ca, hcp Mg and tetragonal In.", "Our list of phases has no other structure of this formula, so none was compared."], "structure": {"cell": {"a": 17.078, "b": 4.563, "c": 7.406, "beta": 107.96}, "sites": [["Ca", "2a", 0, 0, 0], ["Mg", "4i", 0.2707, 0, 0.3584], ["In", "4i", 0.0978, 0, 0.4677], ["In", "4i", 0.1844, 0, 0.9157], ["In", "4i", 0.3549, 0, 0.8036], ["In", "4i", 0.4511, 0, 0.2773]], "relaxed_in": "r²SCAN", "before_relaxation": {"source": "a calculated one from the Alexandria database", "space_group": "C2/m", "cell": {"a": 16.961, "b": 4.666, "c": 7.502, "beta": 107.75}, "sites": [["Ca", "2a", 0, 0, 0], ["Mg", "4i", 0.2705, 0, 0.3589], ["In", "4i", 0.0977, 0, 0.468], ["In", "4i", 0.185, 0, 0.9155], ["In", "4i", 0.3564, 0, 0.802], ["In", "4i", 0.4498, 0, 0.2743]]}}, "values": {"formation_energy_eV_per_atom": -0.18, "energy_above_hull_meV_per_atom": 43, "cohesive_energy_eV_per_atom": 2.43, "band_gap_eV": 0.0, "states_at_fermi_level_per_eV_per_atom": 0.39, "unenhanced_sommerfeld_coefficient_mJ_per_K2_per_mol_of_atoms": 0.91, "density_g_per_cm3": 6.09, "volume_Å3_per_atom": 24.95, "magnetic_order": "none", "dimensions_of_bonding": 3, "is_polar": false, "nearest_neighbours_Å": {"Mg–In": 3.11, "In–In": 3.17, "Ca–In": 3.34}, "neighbours": {"Ca": "12 In (4 at 3.34, 6 at 3.35 and 2 at 3.39 Å) [cuboctahedron]", "Mg": "10 In at 3.11 to 3.32 Å and 2 Mg at 3.32 Å [cuboctahedron]", "In1": "3 Mg (2 at 3.18 and 1 at 3.29 Å), 8 In at 3.19 to 3.52 Å and 1 Ca at 3.35 Å [cuboctahedron]", "In2": "3 Mg (1 at 3.15 and 2 at 3.30 Å), 8 In at 3.17 to 3.29 Å and 1 Ca at 3.39 Å [cuboctahedron]", "In3": "3 Mg (2 at 3.11 and 1 at 3.17 Å), 7 In at 3.27 to 3.54 Å and 2 Ca at 3.35 Å [cuboctahedron]", "In4": "9 In at 3.20 to 3.54 Å, 1 Mg at 3.32 Å and 2 Ca at 3.34 Å [cuboctahedron]"}, "lowest_mixture_of_other_formulas": [{"formula": "Mg2In5", "space_group": "P4/mbm", "share_of_atoms": 0.636, "formation_energy_eV_per_atom": -0.096, "structure_is_by_analogy": true}, {"formula": "CaIn2", "space_group": "P6_3/mmc", "share_of_atoms": 0.273, "formation_energy_eV_per_atom": -0.594, "structure_is_from": "the Materials Project"}, {"formula": "In", "share_of_atoms": 0.091}], "energy_above_that_mixture_meV_per_atom": 43}, "notes_on_the_results": {"notes": ["The relaxed crystal is itself among the listed phases, one from Alexandria.", "No moments survive from a start with parallel spins."]}, "run_times": {"relaxation_and_ground_state": ["The learned potential PET-MAD, first guess at the structure, which DFT may not use (11 atoms): 11 s on 4 vCPUs (Intel Xeon).", "r²SCAN single point, 2 runs (11 atoms): 13 s (135 k-points, light settings) and 18 s (36 k-points, spin-polarised) on 4 vCPUs (AMD EPYC).", "r²SCAN single point, 2 runs (11 atoms): 10 s (135 k-points, spin-polarised, light settings) and 14 s (405 k-points) on 16 vCPUs (AMD EPYC).", "r²SCAN relaxation, 2 runs (11 atoms): 14 s (160 k-points, 5 steps) and 29 s (405 k-points, 6 steps) on 16 vCPUs (AMD EPYC).", "r²SCAN single point with band energies (11 atoms, 200 k-points, bands at 241 k-points): 18 s on 16 vCPUs (AMD EPYC).", "Together these used 25 vCPU-minutes."]}}